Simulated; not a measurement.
{"formula": "TlNpCl5", "space_group": "C2/c", "property": "refractive index and optical absorption", "method": {"name": "r²SCAN+rVV10 by independent particles, moved to HSE06's gap, without excitons, local fields, phonons or spin–orbit coupling", "program": "dft", "known_error": "We have no test on magnets, and in our tests on 54 other crystals with direct gaps over 1.2 eV, it missed the refractive index measured below the gap by 3% on average."}, "notes": ["Spin–orbit coupling, which is left out, splits a partly filled f shell, and may change the gap and this spectrum markedly.", "The onsets share the error of HSE06's gap. We have no test on such magnets, and in our tests on four magnetic dioxides of actinides HSE06 missed the measured gap by 0.3 eV on average.", "The remaining notes are on the crystal's structure and ground state.", "A partly filled 5f shell has several states in r²SCAN, and a calculation can end in one that is up to 0.1 eV per atom above the lowest, with another gap and another ranking of the magnetic orders.", "The ground state's moments on neptunium are the spins alone, without the orbital moments that spin–orbit coupling brings. The real moments on neptunium, and their order, may be quite different, or they may vanish.", "r²SCAN puts the filled 5f levels of neptunium too high and the empty ones too low, so the real gap may be much wider than r²SCAN's, as it was by 1.5 to 2 eV in our tests of three dioxides.", "r²SCAN+rVV10 can choose the wrong magnetic order, or give one to a crystal that really has none."], "caution": "Some of these results are doubtful; see the notes after them.", "structure": {"cell": {"a": 11.504, "b": 7.261, "c": 10.915, "beta": 114.29}, "sites": [["Tl", "4e", 0, 0.5005, 0.25], ["Np", "4a", 0, 0, 0], ["Cl", "4e", 0, 0.0411, 0.25], ["Cl", "8f", 0.1175, 0.3106, 1.0378], ["Cl", "8f", 0.2067, 0.1755, 0.6216]], "relaxed_in": "r²SCAN+rVV10", "starting_structure": "a calculated one from the Alexandria database"}, "values": {"refractive_index_at_long_wavelengths": 1.89, "electronic_permittivity": 3.55, "refractive_index_at_589_nm": 1.93, "refractive_index_at_589_nm_by_polarisation": {"at 19° from c": 1.87, "along b": 1.95, "at 44° from a": 1.97}, "birefringence_at_long_wavelengths": 0.086, "birefringence_at_589_nm": 0.099, "abbe_number": 26, "onset_of_direct_absorption_at_1_per_μm_eV": 3.98, "onset_above_band_gap_eV": 0.89, "onset_of_direct_absorption_at_10_per_μm_eV": 4.53, "direct_absorption_at_589_nm_per_μm": 0, "efficiency_of_an_ideal_solar_cell_0.5_μm_thick_by_direct_absorption_percent": 0.9}, "ground_state": {"method": "r²SCAN+rVV10", "program": "dft", "energy_above_hull_meV_per_atom": 44, "magnetic_order": "antiferromagnetic"}, "notes_on_the_results": {"notes": ["Every transition is moved up by 1.60 eV, which makes the least direct gap 3.16 eV, as in HSE06. The band gap in HSE06 is 3.09 eV, and without phonons nothing is absorbed between the two.", "The transition across r²SCAN+rVV10's least direct gap, at Γ, is forbidden or nearly so: its Kane energy 2|p|²/m is under 0.01 eV. The first transition at that point whose mean Kane energy is 1 eV or more lies 2.83 eV higher.", "Direct absorption that is under 1 per μm, but can still matter in a thick piece, begins at the least direct gap of 3.16 eV.", "Some polarisation reaches 1 per μm at 3.22 eV, but from 3.27 to 3.55 eV none does, and only at 4.08 eV do they all. The first polarisation lies at 3° from a and the last at 18° from a, 22° apart. In between, the strongest absorption falls back to 0.07 per μm, at 3.88 eV.", "Up to 10 eV, the mean ε₂, smoothed by 0.1 eV, has peaks of 0.89 at 4.6 eV, 3.3 at 6.7 eV and 5.6 at 8.6 eV.", "Sunlight (AM1.5G) offers 1.4 mA/cm² above the band gap of 3.09 eV, of which a film 500 nm thick on a mirror, with no reflection at its front, absorbs 0.4 by direct transitions. With only the radiative loss of a perfect absorber with that gap, a film's efficiency would be 0.9%. That is as uncertain as the absorption near the edge.", "The shift exceeds the gap that it corrects, so the strength of the absorption near the edge is uncertain. Where that absorption is strong, the index is uncertain too, even at long wavelengths. In a magnet one shift for all transitions is crude, and those within an ion's own shell, which colour many such crystals, are missing. With Tl and Np, spin–orbit coupling could lower the edge by anything from almost nothing to about 1.2 eV, and no value from this spectrum is corrected for that. If p, d or f levels of Tl and Np form a band edge, spin–orbit coupling mixes them, which can brighten a weak or forbidden transition, though not one that parity forbids, and can shrink the spread between polarisations. r²SCAN+rVV10 misplaces the f levels of Np, so the transitions from or to them are unreliable.", "A weaker band lies below the main absorption, and the onset at 1 per μm may be either's.", "The remaining notes are on the crystal's structure and ground state.", "The crystal's relaxation moved far from the starting structure."]}, "run_times": {"this_property": ["HSE06 single point with band energies, 2 runs (14 atoms, 18 k-points, spin-polarised): 6.5 min (bands at 4 k-points) and 8.6 min (bands at 6 k-points) on 16 vCPUs (AMD EPYC).", "PBEsol+U single point, with its SCF unconverged (14 atoms, 9 k-points, spin-polarised): 48 s on 4 vCPUs (Intel Xeon).", "PBEsol+U single point, 2 runs (14 atoms, 9 k-points, spin-polarised): 15 s to 2.2 min each on 4 vCPUs (Intel Xeon).", "PBEsol+U search for the lowest filling of the orbitals (14 atoms, 9 k-points, spin-polarised, light settings): 1.9 min on 4 vCPUs (AMD EPYC).", "r²SCAN+rVV10 single point with independent-particle optics, 2 runs (14 atoms, 96 k-points, spin-polarised): 2.9 min (1 k-point for the optics, 51 empty bands) and 17 min (98 empty bands, k·p interpolation between the k-points) on 16 vCPUs (Intel Xeon).", "Together these used 9.6 vCPU-hours."]}}